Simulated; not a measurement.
{"formula": "Ca3Ga2Si2", "space_group": "C2/m", "property": "optical response and colour of a metal", "method": {"name": "r²SCAN", "program": "dft", "known_error": "In our tests on 21 metals, its reflectance near 633 nm missed the measured one by 4 percentage points in the median, but by 19 to 28 in copper, TiN and AuAl₂, and in an earlier test by 38 in VN."}, "notes": ["The spectrum is that of independent particles, without local fields or spin–orbit coupling. The free electrons' damping isn't calculated, but taken as 0.1 eV. The transitions between bands are smeared by 0.1 eV, and their lifetimes, which would smooth peaks and dips, are left out.", "A reflectance is a flat surface's at normal incidence, and the colour is that of its mirror reflection in daylight. They and ε are means over polarisations. The film is free-standing and has that mean ε, and the sunlight is AM1.5G. The sphere is far smaller than the wavelength, and a value for a range is a mean over photon energy. The dip is the lowest clear local minimum from 390 to 750 nm, and its place is only rough.", "The lowest plasmon is taken as the first energy at which ε₁ rises through zero with an ε₂ under 2, or under 5 if that zero is sharp. The strongest peak of energy loss can lie far higher. Over 8 eV ε₁ often grazes zero, so the plasmon can be many eV wide, and another zero could have counted. Its energy hasn't been tested against measurement."], "structure": {"cell": {"a": 10.944, "b": 4.333, "c": 7.723, "beta": 115.31}, "sites": [["Ca", "2a", 0, 0, 0], ["Ca", "4i", 0.1827, 0, 0.6315], ["Ga", "4i", 0.3093, 0, 0.069], ["Si", "4i", 0.4766, 0, 0.6438]], "relaxed_in": "r²SCAN", "starting_structure": "a calculated one from the Alexandria database"}, "values": {"unscreened_plasma_energy_of_free_electrons_eV": 2.99, "least_unscreened_plasma_energy_over_polarisations_eV": 2.05, "polarisation_of_plasmon_and_onset": "in the direction in which the crystal conducts best", "lowest_plasmon_eV": 13.18, "interband_onset_eV": null, "reflectance_percent": {"450 nm": 41, "550 nm": 39, "633 nm": 45, "650 nm": 46}, "permittivity_at_633_nm": {"ε1": 4.1, "ε2": 14}, "dip_in_reflectance": {"wavelength_nm": 530, "reflectance_percent": 38}, "interband_ε2": {"0.5 eV": 6.7, "0.75 eV": 14, "1 eV": 15, "1.25 eV": 12, "1.5 eV": 15, "2 eV": 13, "3 eV": 14, "5 eV": 7.1}, "colour_CIELAB": {"L*": 70, "a*": 5, "b*": -1, "C*": 5}, "sunlight_absorbed_by_an_opaque_piece_percent": 55, "daylight_through_a_10_nm_film_percent": 35, "width_of_hyperbolic_range_eV": 0.24, "absorption_of_a_small_sphere_in_water_um2_per_um3": {"400 to 700 nm": 14, "700 to 1350 nm": 6.5}, "mean_interband_ε2_from_800_to_2500_nm": 13}, "ground_state": {"method": "r²SCAN", "program": "dft", "energy_above_hull_meV_per_atom": 60, "magnetic_order": "none"}, "notes_on_the_results": {"notes": ["The free electrons' plasma energy is 2.99 eV (4.0 along b, 2.5 nearly perpendicular to the ab plane and 2.1 at 3° from a). The plasmon is given for light polarised in the direction in which the crystal conducts best. That polarisation's ε₁ first rises through zero at 1.21 eV, but with an ε₂ of 5.9 that is too damped to count as a plasmon. The lowest zero that is sharp, or has little loss, is the plasmon at 13.18 eV.", "Up to 8 eV, the mean ε₂ of the transitions between bands has local peaks of 15 at 1.0 eV, 16 at 1.7 eV and 14 at 3.0 eV. For light polarised in the direction in which the crystal conducts best, the ε₂ of the transitions between bands is already over 1 at 0.3 eV, the lowest energy that is looked at, so no onset is given. A clear window, in which it stays under 1 just above the plasmon, is looked for only where the plasmon lies under 5 eV.", "At 633 nm, by axis, ε is −2.6 + 16i nearly perpendicular to the ab plane, 5.5 + 15i along b and 9.4 + 11i at 10° from a. Depending on the polarisation, the reflectance runs from 38 to 54%, a contrast of 16 points.", "Between 0.5 and 5 eV, a small sphere of it in water absorbs with its most prominent peak at 1.16 eV, where its cross-section for each volume is 8.6 μm² per μm³ and ε is −1.4 + 6.3i for the polarisation that absorbs most. By 5 eV that cross-section has risen further, to 70. The sphere's plasmon needs ε₁ near −3.5 and a small ε₂.", "From 0.51 eV to 0.75 eV the crystal is hyperbolic: ε₁ is negative for one polarisation and positive for another, and in both larger in size than ε₂. The loss matters least at 0.64 eV, where ε is −28 + 14i along b and 11 + 6.8i at 16° from a. Its lower end is set by the positive ε₁, and just beyond it ε is 12 + 13i at 43° from c. Its upper end is set by the positive ε₁, and just beyond it ε is 13 + 13i at 27° from c.", "The remaining notes are on the crystal's structure and ground state.", "The crystal lies 60 meV per atom above another structure of this formula, one built by analogy in space group Immm."]}, "run_times": {"this_property": ["r²SCAN single point with independent-particle optics (7 atoms, 400 k-points, 200-point k-mesh for the optics, 95 bands, k·p interpolation between the k-points): 2.6 min on 4 vCPUs (Intel Xeon)."]}}